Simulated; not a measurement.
{"formula": "Lu5In3", "space_group": "P6_3/mcm", "property": "relaxed structure and ground state", "method": {"name": "r²SCAN", "program": "dft", "in_general": "The crystal is relaxed with density functional theory in a plane-wave PAW code, using r²SCAN, a meta-GGA functional, with spin. DFT starts from a learned potential's guess (PET-MAD or PET-OMat) where that lies near the starting structure, and from the starting structure too where the guess goes far. A few collinear magnetic orders are tried wherever a moment survives, and the relaxation keeps the starting symmetry unless such an order lowers it. All this is at 0 K, for perfectly ordered crystals, without zero-point energy, spin–orbit coupling, a Hubbard U or long-range dispersion forces."}, "values": {"volume_Å3_per_atom": 26.83, "density_g_per_cm3": 9.43, "formation_energy_eV_per_atom": -0.446, "cohesive_energy_eV_per_atom": 4.05, "band_gap_eV": 0.0, "magnetic_order": "none"}, "structure": {"cell": {"a": 8.821, "c": 6.372}, "sites": [["Lu", "4d", "1/3", "2/3", 0], ["Lu", "6g", 0.2369, 0, 0.25], ["In", "6g", 0.599, 0, 0.25]], "relaxed_in": "r²SCAN", "starting_structure": "a calculated one from the Materials Project", "before_relaxation": {"space_group": "P6_3/mcm", "cell": {"a": 8.863, "c": 6.501}, "sites": [["Lu", "4d", "1/3", "2/3", 0], ["Lu", "6g", 0.2491, 0, 0.25], ["In", "6g", 0.6073, 0, 0.25]]}}, "notes_on_the_results": {"notes": ["Relaxed Lu₅In₃: space group P6_3/mcm, 16 atoms in the primitive cell, 26.83 Å³ per atom, 9.43 g/cm³", "Neighbours: Lu1 has 6 In at 3.13 Å and 8 Lu (2 at 3.19 and 6 at 3.80 Å). Lu2 has 5 In (2 at 3.08, 1 at 3.19 and 2 at 3.50 Å) and 10 Lu (2 at 3.62, 4 at 3.80 and 4 at 3.81 Å). In has 9 Lu at 3.08 to 3.50 Å and 2 In at 3.63 Å.", "Formation energy: −0.446 eV per atom, from hcp Lu (space group P6_3/mmc, ferromagnetic in r²SCAN, unlike the real metal; the moments lower it by about 25 meV per atom) and tetragonal In (space group I4/mmm).", "Magnetism: no moments. No lower state came from starting with parallel or opposed spins.", "Band gap (r²SCAN): none, so it is a metal. The density of states at the Fermi level, averaged over about 0.1 eV, is 1.02 per eV per atom."]}, "run_times": {"this_calculation": ["r²SCAN single point, 8 runs (16 atoms): from 25 s (96 k-points, light settings) to 63 s (288 k-points) on 4 vCPUs, summing to 6.2 min.", "r²SCAN single point, 9 runs (spin-polarised, light settings): from 25 s to 2.0 min (both of those: 16 atoms, 96 k-points) on 16 vCPUs, summing to 11 min.", "r²SCAN relaxation (16 atoms, 150 k-points, 5 steps): 23 s on 16 vCPUs (Intel Xeon).", "r²SCAN single point with band energies (16 atoms, 150 k-points, bands at 78 k-points): 38 s on 16 vCPUs (Intel Xeon).", "Together these used 3.5 vCPU-hours."]}}